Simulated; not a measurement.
{"formula": "Rb2Ti2Se5", "space_group": "C2/c", "property": "Bader charges", "method": {"name": "r²SCAN+rVV10, with Bader's analysis of the density", "program": "our DFT code", "known_error": "In our tests on over 100 crystals, our DFT code's and VASP's mean charges of an element differed by 0.01 e in the median, and by about 0.3 e at most, in perchlorates, where our DFT code's match a calculation with all the electrons."}, "notes": ["Sites are numbered by element in the order of the structure's list, and are given only where an element's atoms differ by 0.05 e or more.", "A Bader charge is not an oxidation state: in a salt it's usually smaller, and in an alloy it also counts how the atoms share the space.", "Our own script averages the atoms' charges, and gives any maximum of the density on a bond between two like atoms of a non-metal or metalloid to those atoms.", "The remaining notes are on the crystal's structure and ground state.", "The gap in r²SCAN+rVV10 is typically 20 to 30% too narrow, by our tests."], "structure": {"cell": {"a": 10.992, "b": 7.877, "c": 12.483, "beta": 109.01}, "sites": [["Rb", "8f", 0.2207, 0.1629, 0.3153], ["Ti", "8f", 0.0982, 0.3485, 0.9412], ["Se", "4e", 0, 0.7859, 0.25], ["Se", "8f", 0.0079, 0.3685, 0.1024], ["Se", "8f", 0.188, 0.0592, 0.0356]], "relaxed_in": "r²SCAN+rVV10", "starting_structure": "a calculated one from the Open Quantum Materials Database"}, "values": {"mean_charges_e": {"Rb": 0.8, "Ti": 1.71, "Se": -1.0}, "charges_of_unlike_sites_e": {"Se1": -1.08, "Se2": -1.0, "Se3": -0.97}, "mean_basin_volumes_Å3": {"Rb": 27.0, "Ti": 10.7, "Se": 36.0}}, "ground_state": {"method": "r²SCAN+rVV10", "program": "our DFT code", "energy_above_hull_meV_per_atom": 31, "magnetic_order": "none"}, "run_times": {"this_property": ["Our DFT code, r²SCAN+rVV10 single point with Bader charges (18 atoms, 72 k-points): 46 s on 16 vCPUs (Intel Xeon)."]}}